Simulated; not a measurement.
{"material": "WSeTe on PtSeTe", "family": "stacked monolayers of transition-metal dichalcogenides", "design": {"first": "PtSeTe", "second": "WSeTe"}, "what": "The band offsets of one monolayer on another. The barrier for an electron is the second sheet's conduction edge less the first's, and for a hole the first's valence edge less the second's. Where a sheet's two faces are of different elements, the one named last faces the other sheet. A polar sheet's free structure may be given either way up. No sheet's stability was tested. Structures are Cartesian, in Å.", "method": "Each free sheet is relaxed in r²SCAN+rVV10 within its structure type, after a rough relaxation in PBEsol. Its band edges against the vacuum are HSE06's, with r²SCAN's shift by spin–orbit coupling. A slightly strained common cell, relaxed in r²SCAN+rVV10, adds the dipole that joining makes. It stands for a twisted or incommensurate stack, on which the spacing and binding depend. The sheets' mixing of states and screening of each other are left out, as are excitons, and an alloy is one ordered cell. All is in VASP, without spin polarisation.", "check_against_measurements": {"summary": "Five measured barriers for electrons, all between dichalcogenides of Mo, W or Pt, were missed by 0.07 eV on average, and the difference between two that share a sheet by 0.13 eV, against 0.29 for predicting no change. Three are differences of excitons' energies that neglect their binding, so are probably too small (Baranowski 2017, Catanzaro 2023, Zhao 2024), one is converted from a valence offset (Li 2021, with Goryca 2019's gaps), and the only one from tunnelling spectra was missed by 0.26 eV (Zhang 2025). No polar sheet, no sheet of Zr, Hf or Pd, and no gap or binding energy was checked.", "properties": {"barrier for electrons": {"bar": "missed, with only five measured junctions and four independent changes, where it asks for six of each (their error in a change was 0.13 eV, against 0.29 for predicting none)", "least_change_taken_as_resolved": "0.3 eV"}}, "failed": {"barrier for holes": "an error in a change of 1.12 eV, against a bar of 0.35 and 1.07 for predicting no change, mostly through three doubtful measurements among nine"}}, "caution": "Some of these results are doubtful; see the notes after them.", "first": {"name": "PtSeTe", "formula": "PtTeSe", "structure_type": "octahedra, like CdI₂", "edges_against_the_facing_vacuum_eV": {"r2SCAN": {"valence": -4.976, "conduction": -3.849}, "HSE06": {"valence": -5.115, "conduction": -3.682}, "HSE06_with_spin_orbit_shift": {"valence": -4.844, "conduction": -3.713}}, "edges_in_this_cell's_zone": ["Γ", "0.82 Å⁻¹ from Γ"], "gap_eV": 1.131, "least_direct_gap_eV": 1.656, "vacuum_rise_from_far_to_facing_side_eV": -0.883, "before_relaxing": {"symbols": ["Se", "Pt", "Te"], "cell": [[3.6608, 0.0, 0.0], [-1.8304, 3.170346, 0.0], [0.0, 0.0, 17.188142]], "positions": [[-0.0, 2.113564, 7.0], [0.0, 0.0, 8.444454], [1.8304, 1.056782, 10.188142]]}, "relaxed": {"symbols": ["Se", "Pt", "Te"], "cell": [[3.832608, 0.0, 0.0], [-1.916304, 3.319136, 0.0], [0.0, 0.0, 16.727501]], "positions": [[-0.0, 2.212757, 7.0], [-0.0, 0.0, 8.309944], [1.916304, 1.106379, 9.727501]]}}, "second": {"name": "WSeTe", "formula": "WTeSe", "structure_type": "trigonal prisms, like MoS₂", "edges_against_the_facing_vacuum_eV": {"r2SCAN": {"valence": -4.731, "conduction": -3.255}, "HSE06": {"valence": -4.903, "conduction": -3.104}, "HSE06_with_spin_orbit_shift": {"valence": -4.648, "conduction": -3.154}}, "edges_in_this_cell's_zone": ["K", "K"], "gap_eV": 1.493, "least_direct_gap_eV": 1.493, "vacuum_rise_from_far_to_facing_side_eV": -0.772, "before_relaxing": {"symbols": ["Se", "W", "Te"], "cell": [[3.3667, 0.0, 0.0], [-1.68335, 2.915648, 0.0], [0.0, 0.0, 17.626594]], "positions": [[-0.0, 1.943765, 7.0], [0.0, 0.0, 8.681272], [-0.0, 1.943765, 10.626594]]}, "relaxed": {"symbols": ["Se", "W", "Te"], "cell": [[3.420132, 0.0, 0.0], [-1.710066, 2.961921, 0.0], [0.0, 0.0, 17.471381]], "positions": [[-0.0, 1.974614, 7.0], [-0.0, 0.0, 8.614194], [-0.0, 1.974614, 10.471381]]}}, "alignment": "type II, with electrons in PtSeTe and holes in WSeTe, 1.06 eV apart", "barriers_from_first_into_second_eV": {"electron": 0.432, "hole": -0.07}, "stack": {"principal_strains": [[0.0153, 0.0153], [-0.0147, -0.0147]], "spacing_A": 3.897, "rigid_binding_meV_per_A2": 15.77, "rise_of_second_sheet_by_the_dipole_eV": -0.126, "before_relaxing": {"symbols": ["Se", "Pt", "Te", "Se", "Pt", "Te", "Se", "Pt", "Te", "Se", "W", "Te", "Se", "W", "Te", "Se", "W", "Te", "Se", "W", "Te"], "cell": [[6.740025, 0.0, 0.0], [3.370012, 5.837032, 0.0], [0.0, 0.0, 23.780882]], "positions": [[2.246675, 0.0, 7.0], [0.0, 0.0, 8.309944], [4.49335, 3.891355, 9.727501], [5.616687, 1.945677, 7.0], [3.370012, 1.945677, 8.309944], [4.49335, -0.0, 9.727501], [2.246675, 3.891355, 7.0], [6.740025, 3.891355, 8.309944], [1.123338, 1.945677, 9.727501], [3.680012, 2.115677, 16.780882], [1.995006, 3.088516, 15.166688], [3.680012, 2.115677, 13.309501], [7.050025, 2.115677, 16.780882], [5.365019, 3.088516, 15.166688], [7.050025, 2.115677, 13.309501], [5.365019, 5.034194, 16.780882], [0.31, 0.17, 15.166688], [5.365019, 5.034194, 13.309501], [8.735031, 5.034194, 16.780882], [3.680012, 0.17, 15.166688], [8.735031, 5.034194, 13.309501]]}, "relaxed": {"symbols": ["Se", "Pt", "Te", "Se", "Pt", "Te", "Se", "Pt", "Te", "Se", "W", "Te", "Se", "W", "Te", "Se", "W", "Te", "Se", "W", "Te"], "cell": [[6.740025, 0.0, 0.0], [3.370012, 5.837032, 0.0], [0.0, 0.0, 24.080893]], "positions": [[2.245801, -0.001154, 7.000454], [9.8e-05, -0.000229, 8.288718], [4.491628, 3.88629, 9.671634], [5.619276, 1.945582, 7.0], [3.370893, 1.945917, 8.280916], [4.488163, 0.005323, 9.670477], [2.24611, 3.893099, 7.000066], [6.740215, 3.891895, 8.287199], [1.131652, 1.946029, 9.665872], [3.67898, 2.114933, 17.079585], [1.995169, 3.087202, 15.447983], [3.679027, 2.114403, 13.560534], [7.048091, 2.115674, 17.080893], [5.362271, 3.090111, 15.447938], [7.044287, 2.116931, 13.571757], [5.365079, 5.034467, 17.080318], [0.310752, 0.169553, 15.449143], [5.367857, 5.037734, 13.564698], [8.734393, 5.033333, 17.08048], [3.681503, 0.169964, 15.446469], [8.73908, 5.030554, 13.567269]]}}, "notes_on_the_results": {"warnings": ["One barrier is too near zero for this method to settle the type of alignment."]}, "run_times": ["r²SCAN+rVV10 relaxation of a free sheet in VASP, on 8×8 k-points (3 atoms): 278 s on 16 vCPUs (AMD EPYC).", "r²SCAN and HSE06 bands of a free sheet in VASP, on 12×12 k-points (3 atoms): 87 s on 16 vCPUs (Intel Xeon).", "r²SCAN bands of a free sheet with spin–orbit coupling in VASP, on 24×24 k-points (3 atoms): 518 s on 16 vCPUs (AMD EPYC).", "r²SCAN+rVV10 relaxation of a free sheet in VASP, on 9×9 k-points (3 atoms): 325 s on 16 vCPUs (Intel Xeon).", "r²SCAN and HSE06 bands of a free sheet in VASP, on 18×18 k-points (3 atoms): 241 s on 16 vCPUs (Intel Xeon).", "r²SCAN bands of a free sheet with spin–orbit coupling in VASP, on 36×36 k-points (3 atoms): 333 s on 16 vCPUs (AMD EPYC).", "r²SCAN+rVV10 search for the stack's spacing in VASP, on 3×3 k-points (21 atoms): 649 s on 16 vCPUs (AMD EPYC).", "r²SCAN+rVV10 relaxation of the stack in VASP, on 3×3 k-points (21 atoms): 521 s on 16 vCPUs (AMD EPYC).", "r²SCAN+rVV10 energy and dipole of the stack in VASP, on 3×3 k-points (21 atoms): 206 s on 16 vCPUs (AMD EPYC).", "r²SCAN+rVV10 energy and dipole of the stack's lower sheet in VASP, on 3×3 k-points (9 atoms): 115 s on 16 vCPUs (AMD EPYC).", "r²SCAN+rVV10 energy and dipole of the stack's upper sheet in VASP, on 3×3 k-points (12 atoms): 318 s on 16 vCPUs (AMD EPYC)."]}